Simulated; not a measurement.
{"material": "amorphous Ni₆₁Si₃₃Ta₆", "nominal_atomic_percent": {"Ni": 61.0, "Si": 33.0, "Ta": 6.0}, "how_its_cells_were_made": "The learned potential PET-MAD-S 1.6 cooled 6 melts of about 100 atoms (starting temperature 1700 to 1900 K) at 18 to 20 K/ps, with its pressure corrected to DFT's, to 45% of their starting temperature, and then to 300 K in a few ps. VASP, in r²SCAN at one k-point, without spin, then relaxed each glass's atoms and volume at 0 K. So fast a quench leaves more disorder than a real glass has, and the composition may really crystallise or unmix.", "cell": "Number 3 of 6. One cell's values scatter about the glass's.", "atoms_in_the_cell": {"Ni": 61, "Si": 33, "Ta": 6}, "structure": {"method": "A learned potential's quench, relaxed in r²SCAN by VASP.", "cubic_cell_side_angstrom": 10.482, "positions_angstrom": {"Ni": [[10.24, 10.14, 3.8], [3.81, 5.86, 6.69], [8.4, 6.46, 5.9], [6.83, 8.43, 8.74], [9.66, 1.11, 1.95], [8.75, 9.11, 2.01], [6.35, 6.26, 2.25], [5.78, 0.3, 9.44], [6.23, 6.4, 7.27], [4.86, 7.92, 5.41], [5.33, 4.46, 0.8], [5.62, 8.35, 0.56], [9.91, 4.77, 6.88], [5.25, 3.49, 3.09], [1.8, 1.03, 5.0], [8.74, 3.71, 8.93], [2.45, 8.06, 7.62], [8.77, 2.24, 6.81], [6.35, 9.93, 2.17], [0.17, 7.7, 3.21], [5.98, 10.11, 7.0], [1.09, 3.21, 1.53], [1.44, 9.53, 9.7], [2.96, 4.48, 2.7], [6.23, 4.58, 8.94], [7.99, 7.61, 0.27], [1.33, 9.15, 5.38], [4.29, 2.4, 9.05], [7.3, 1.95, 2.24], [5.12, 1.86, 0.9], [3.13, 1.92, 2.65], [7.25, 8.06, 3.9], [0.26, 2.97, 5.49], [10.25, 5.34, 2.32], [1.75, 0.86, 0.97], [6.76, 2.22, 8.11], [4.37, 6.58, 9.11], [8.97, 8.74, 7.35], [5.25, 3.83, 6.76], [8.29, 1.27, 10.06], [3.68, 10.39, 7.87], [3.07, 8.52, 3.71], [8.57, 4.18, 4.73], [1.87, 1.33, 8.87], [1.78, 5.06, 5.45], [9.38, 9.35, 9.83], [3.98, 10.13, 1.79], [1.88, 3.5, 9.55], [3.89, 8.92, 9.76], [8.96, 1.76, 4.36], [4.13, 1.9, 4.95], [8.09, 5.25, 0.57], [10.07, 0.6, 8.26], [0.33, 7.11, 6.36], [5.69, 10.08, 4.58], [4.01, 6.68, 1.26], [2.14, 8.53, 1.47], [2.01, 5.37, 0.53], [8.09, 10.39, 5.77], [3.99, 6.27, 3.82], [9.07, 3.2, 1.02]], "Si": [[5.11, 8.14, 2.86], [2.42, 7.34, 10.01], [3.58, 10.09, 5.53], [4.92, 1.57, 7.04], [0.25, 9.7, 1.31], [0.03, 1.75, 10.33], [10.37, 4.63, 10.35], [7.41, 4.2, 2.66], [8.52, 6.85, 2.39], [7.54, 4.31, 6.94], [7.85, 0.14, 8.17], [7.36, 9.79, 0.22], [7.88, 0.07, 3.53], [9.38, 8.45, 5.05], [6.91, 2.99, 10.46], [5.25, 1.2, 3.05], [1.52, 10.21, 7.36], [7.01, 8.24, 6.17], [3.35, 3.29, 0.81], [3.58, 0.57, 10.22], [10.24, 5.72, 4.62], [1.99, 10.37, 3.06], [2.5, 7.19, 5.44], [0.28, 8.03, 8.49], [2.0, 6.51, 2.52], [6.23, 6.36, 10.28], [10.26, 0.67, 5.93], [4.78, 8.3, 7.69], [3.83, 4.52, 8.66], [4.02, 4.27, 4.88], [0.24, 2.87, 7.92], [1.95, 3.09, 4.1], [10.01, 3.18, 3.13]], "Ta": [[2.63, 3.0, 6.87], [6.69, 2.41, 5.07], [10.46, 7.18, 0.46], [8.65, 6.35, 8.58], [1.38, 5.61, 8.25], [6.33, 5.61, 4.76]]}}, "density": {"method": "The volume that VASP's r²SCAN gave after the learned potential's quench.", "known_error": "Against 31 measured amorphous metals it was 3% high on average, and its root-mean-square error in a change was 9%.", "g_per_cm3": 8.06}, "resistivity": {"method": "Calculated by the Kubo–Greenwood formula, in r²SCAN without spin, by our plane-wave PAW DFT code, at 500 eV on a shifted 3×3×3 mesh. The formula's delta function is broadened to a half-width of 0.1 eV at 1/e of its height. The conductivity is averaged over the axes. The structure is VASP's relaxed one, with no thermal motion, so the temperature enters only by the Fermi function. Spin–orbit coupling, localisation beyond the cell, and a real sample's impurities, voids and surfaces are left out.", "known_error": "It narrowly missed our bar on 93 measured amorphous metals with under 40% of Mn, Fe and Co. It was about 10% low on average, and the root-mean-square error of the logarithm was 26% (32% among films), against 53% for one constant. By a split made afterwards, the 71 that are based on transition metals give 21% against 28%, with 83% of clearly different pairs in the right order, where our bar is 85%. All ten that measure over 300 µΩ cm came out at 0.4 to 0.7 of that. Only one of the 93 held nitrogen, and none was a boride or phosphide of an early transition metal.", "cautions": ["Some of these results are doubtful; see the notes after them."], "at_300_k_microohm_cm": 178.0, "at_other_broadenings_microohm_cm": {"0.05 eV": 193.0, "0.2 eV": 178.0, "0.4 eV": 175.0}, "notes_on_the_results": {"cautions": ["In this cell, Bragg reflections are stronger than in most of our glasses, and such partial order can lower the resistivity.", "Among the checked alloys that were calculated at 100 to 200 µΩ cm, one constant did as well as this method (22%), so a small difference from another such alloy may not be real."]}}, "density_of_states": {"method": "Our sums over the same levels, in r²SCAN without spin, by our plane-wave PAW DFT code, each broadened by exp(−x²/s²) with s = 0.15 eV, and counting both spins.", "known_error": "It wasn't checked against measurements. A measured Sommerfeld coefficient is larger than the bare one, by the electrons' coupling to vibrations and spins.", "at_the_fermi_level_per_ev_and_atom": 0.47}, "run_times": ["r²SCAN ground state and Kubo–Greenwood sums in our DFT code (100 atoms): 184 s on 16 vCPUs (AMD EPYC)."]}